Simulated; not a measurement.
{"formula": "Sc4InSiN2", "space_group": "P-6m2", "property": "relaxed structure and formation energy", "method": {"name": "r²SCAN", "program": "dft", "known_error": "On compounds other than oxides and halides in our tests, it missed measured formation enthalpies by 0.06 eV per atom and volumes by 1.6% on average. Its competing phases and elements may have used any of our builds. Put on one zero, their energies agreed within 0.13 meV per atom in nine of ten, but about one magnetic run in fifty ended in another state."}, "notes": ["A learned potential took the relaxation's first steps, and DFT finished it. No distortion of lower symmetry was looked for, except any that an order of spins or orbitals brings, so the crystal may be unstable against one.", "The hull is built from a list of measured and predicted phases of these elements, in the same method. Most of those were relaxed by a learned potential and then loosely by DFT, which in a few left the potential's cell as it was.", "In our tests the cohesive energies of 22 transition metals missed by 0.4 eV per atom on average, and a compound carries its elements' errors in proportion.", "The states at the Fermi level are averaged over about 0.1 eV.", "A label such as Sc1 counts that element's sites, in the structure's order.", "Our list of phases has no other structure of this formula, so none was compared."], "structure": {"cell": {"a": 3.242, "c": 14.124}, "sites": [["Sc", "2g", 0, 0, 0.3502], ["Sc", "2h", "1/3", "2/3", 0.1782], ["In", "1a", 0, 0, 0], ["Si", "1d", "1/3", "2/3", 0.5], ["N", "2i", "2/3", "1/3", 0.262]], "relaxed_in": "r²SCAN", "before_relaxation": {"source": "a calculated one from the Open Quantum Materials Database", "space_group": "P-6m2", "cell": {"a": 3.239, "c": 14.144}, "sites": [["Sc", "2g", 0, 0, 0.3503], ["Sc", "2h", "1/3", "2/3", 0.1779], ["In", "1a", 0, 0, 0], ["Si", "1d", "1/3", "2/3", 0.5], ["N", "2i", "2/3", "1/3", 0.2617]]}}, "values": {"formation_energy_eV_per_atom": -1.341, "energy_above_hull_meV_per_atom": 108, "cohesive_energy_eV_per_atom": 5.44, "band_gap_eV": 0.0, "states_at_fermi_level_per_eV_per_atom": 0.42, "unenhanced_sommerfeld_coefficient_mJ_per_K2_per_mol_of_atoms": 0.99, "density_g_per_cm3": 4.53, "volume_Å3_per_atom": 16.07, "magnetic_order": "none", "dimensions_of_bonding": 3, "is_polar": false, "nearest_neighbours_Å": {"Sc–N": 2.21, "Sc–Si": 2.82, "Sc–In": 3.14}, "neighbours": {"Sc1": "3 N at 2.25 Å, 3 Si at 2.82 Å and 9 Sc (3 at 3.07 and 6 at 3.24 Å)", "Sc2": "3 N at 2.21 Å, 9 Sc (3 at 3.07 and 6 at 3.24 Å) and 3 In at 3.14 Å", "In": "6 Sc at 3.14 Å and 6 In at 3.24 Å [anticuboctahedron]", "Si": "6 Sc at 2.82 Å", "N": "6 Sc (3 at 2.21 and 3 at 2.25 Å) [NSc₆ octahedron, angles 87 to 94°]"}, "shortest_distances_of_other_pairs_Å": {"Si–Si": 3.24}, "lowest_mixture_of_other_formulas": [{"formula": "ScN", "space_group": "Fm-3m", "share_of_atoms": 0.417, "formation_energy_eV_per_atom": -2.18, "structure_is_from": "the Materials Project"}, {"formula": "ScSi", "space_group": "Cmcm", "share_of_atoms": 0.25, "formation_energy_eV_per_atom": -0.87, "structure_is_from": "the Materials Project"}, {"formula": "Sc3InN", "space_group": "Pm-3m", "share_of_atoms": 0.208, "formation_energy_eV_per_atom": -1.271, "structure_is_from": "the Materials Project"}, {"formula": "ScIn2", "space_group": "Cmmm", "share_of_atoms": 0.125, "formation_energy_eV_per_atom": -0.467, "structure_is_from": "the Materials Project"}], "energy_above_that_mixture_meV_per_atom": 108}, "notes_on_the_results": {"notes": ["Through its 3 N, each Sc shares edges with 3 Sc, and corners with 9 Sc (Sc–N–Sc 92 to 179°). That count leaves out In and Si.", "The formation energy is relative to hcp Sc (ferromagnetic in r²SCAN, unlike the real metal; the moments lower that metal by about 40 meV per Sc atom), tetragonal In, diamond Si and N₂ molecules.", "No lower state came from starting with parallel spins."]}, "run_times": {"relaxation_and_ground_state": ["The learned potential PET-MAD, first guess at the structure, which DFT may not use (8 atoms): 14 s on 4 vCPUs (Intel Xeon).", "r²SCAN single point, 5 runs (8 atoms): from 9 s (363 k-points, light settings) to 19 s (900 k-points) on 4 vCPUs (AMD EPYC), summing to 70 s.", "r²SCAN relaxation (8 atoms, 432 k-points, 5 steps): 21 s on 4 vCPUs (AMD EPYC).", "r²SCAN relaxation (8 atoms, 900 k-points, 4 steps): 10 s on 16 vCPUs (AMD EPYC).", "r²SCAN single point with band energies (8 atoms, 432 k-points, bands at 150 k-points): 17 s on 4 vCPUs (AMD EPYC).", "Together these used 11 vCPU-minutes."]}}